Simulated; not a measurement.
{"material": "amorphous Hf₇₇La₁₈Si₅ oxide", "nominal_atomic_percent": {"Hf": 26.46, "La": 6.19, "O": 65.64, "Si": 1.72}, "how_its_cells_were_made": "The learned potential PET-MAD-S 1.6 cooled 6 melts of about 99 atoms (starting temperature 4300 to 4500 K) at 95 to 99 K/ps, with its pressure corrected to DFT's, to 45% of their starting temperature, and then to 300 K in a few ps. VASP, in r²SCAN+rVV10 without spin, then relaxed each glass's atoms and volume at 0 K. Springs kept the hot anions from pairing. So fast a quench leaves more disorder than a real glass has, and the composition may really crystallise or unmix.", "cell": "Number 4 of 6. One cell's values scatter about the glass's.", "atoms_in_the_cell": {"Hf": 26, "La": 6, "O": 65, "Si": 2}, "structure": {"method": "A learned potential's quench, last relaxed in r²SCAN+rVV10 by our DFT code.", "cubic_cell_side_angstrom": 10.863, "positions_angstrom": {"Hf": [[3.37, 10.7, 1.95], [1.99, 6.66, 6.19], [5.47, 0.08, 9.69], [8.45, 9.73, 0.04], [10.76, 9.12, 7.99], [10.16, 4.5, 4.63], [4.04, 8.16, 3.88], [2.07, 6.37, 9.68], [9.79, 1.46, 5.88], [9.46, 7.46, 2.33], [3.55, 0.75, 5.35], [3.21, 2.85, 2.77], [1.9, 6.08, 2.52], [6.45, 10.16, 5.18], [4.57, 7.58, 0.26], [9.15, 4.5, 1.41], [7.76, 7.12, 5.07], [2.16, 3.53, 5.75], [0.77, 8.9, 0.2], [7.17, 8.59, 7.96], [5.11, 5.73, 6.55], [6.23, 4.65, 2.76], [3.68, 9.08, 7.62], [1.15, 3.59, 10.6], [8.22, 1.53, 3.17], [0.04, 1.19, 1.65]], "La": [[5.22, 3.96, 10.16], [2.18, 0.95, 9.05], [0.69, 9.46, 4.46], [6.71, 2.89, 5.98], [8.64, 2.04, 9.7], [9.68, 5.67, 8.21]], "O": [[0.32, 2.78, 5.28], [4.94, 9.09, 1.9], [4.06, 6.02, 10.01], [0.34, 7.46, 9.6], [5.58, 9.36, 6.9], [7.53, 10.4, 9.03], [6.93, 10.7, 3.13], [6.18, 6.32, 0.72], [7.94, 5.89, 3.1], [0.19, 1.77, 10.4], [10.62, 10.68, 6.69], [2.36, 0.91, 3.62], [1.43, 10.66, 1.07], [5.05, 8.7, 9.41], [1.48, 2.66, 1.63], [4.47, 4.19, 1.94], [2.94, 3.03, 9.97], [1.77, 9.56, 8.8], [5.49, 0.99, 5.88], [9.95, 9.22, 1.32], [2.4, 1.84, 6.76], [2.62, 7.99, 0.14], [6.26, 1.92, 9.66], [2.77, 7.26, 8.01], [3.83, 0.06, 10.81], [3.19, 5.0, 6.59], [6.55, 10.44, 0.57], [8.91, 6.42, 0.59], [9.88, 4.05, 10.51], [2.54, 9.2, 3.04], [7.56, 5.38, 9.46], [6.19, 8.13, 4.21], [7.3, 3.93, 1.11], [1.71, 5.31, 0.65], [2.0, 4.43, 3.74], [0.54, 7.98, 6.48], [10.17, 9.98, 9.8], [4.42, 1.46, 2.12], [0.65, 5.14, 6.06], [9.69, 2.82, 2.3], [8.86, 0.78, 1.02], [3.79, 2.81, 4.74], [7.99, 0.77, 5.17], [2.01, 7.18, 4.28], [9.13, 7.9, 8.01], [10.46, 5.47, 2.82], [3.83, 6.79, 2.33], [4.0, 7.45, 5.86], [5.92, 5.18, 4.84], [2.64, 9.89, 6.07], [5.62, 4.19, 7.64], [4.56, 10.15, 4.24], [8.9, 5.52, 5.83], [1.04, 4.83, 8.91], [10.16, 0.58, 3.55], [6.67, 2.85, 3.45], [9.46, 7.96, 4.21], [8.82, 3.0, 4.69], [7.91, 8.99, 6.04], [6.73, 6.84, 6.97], [8.97, 2.4, 7.43], [7.52, 8.0, 10.03], [0.63, 7.56, 1.87], [4.14, 0.15, 8.18], [7.65, 8.57, 1.78]], "Si": [[7.5, 6.49, 10.62], [6.48, 9.65, 2.0]]}}, "density": {"method": "The volume that VASP's r²SCAN+rVV10 gave after the learned potential's quench.", "known_error": "It was 4% from the measured density (root mean square) in 45 oxide glasses and dense films.", "g_per_cm3": 8.51}, "thermal_conductivity": {"method": "Calculated by the harmonic theory of Allen and Feldman, in r²SCAN+rVV10 without spin, by our plane-wave PAW DFT code. That relaxed the cell's atoms again at its volume, to 0.003 eV/Å, and found its force constants by perturbation theory, at 500 eV and Γ. They were interpolated to 4×4×4 wavevectors, with the long-ranged forces of the Born charges. A mode's diffusivity sums its couplings to the others by the heat flux, and we gave that sum's delta function a Gaussian's standard deviation of 1.1 meV, which is four spacings of the lower half of the modes. The modes have Bose–Einstein statistics, and the structure is frozen at every temperature. Anharmonicity, the long free paths of sound waves, any electrons' heat and a film's interfaces are left out.", "known_error": "It usually reads low, and it failed its check on films. For about 55 bulk oxide glasses at room temperature, it gave a median 0.8 of the measured value, and 0.65 to 1.1 for eight in ten. About a quarter of those were measured as diffusivities, which we multiplied by our own heat capacities. For 19 oxide and nitride films the median was 0.8 too, but that range was 0.5 to 1.6, and it predicted the changes between one laboratory's films no better than assuming none. In–Zn and In–Ga–Zn oxides read 0.45 to 0.75, and no oxide of Hf or Zr could be checked. Other temperatures are nearly unchecked, and the cold values can be much lower still, as Si₃N₄'s was at 100 K.", "at_300_k_w_per_m_k": 0.771, "along_x_y_and_z_at_300_k_w_per_m_k": [0.785, 0.82, 0.707], "by_temperature_w_per_m_k": {"100 K": 0.395, "150 K": 0.535, "200 K": 0.64, "250 K": 0.716, "300 K": 0.771, "400 K": 0.839, "500 K": 0.877, "600 K": 0.899}}, "dielectric_response": {"method": "Perturbation theory in r²SCAN+rVV10 by our DFT code, on a shifted 2×2×2 mesh, with the ions' part from the harmonic modes at Γ. One soft mode can dominate that part in a cell.", "known_error": "These weren't themselves checked against measurements. In 356 oxide cells both constants were a median 2% above those of a method in VASP, whose static constant erred by about 25% against measured oxides. That one was 1.6 to 1.8 times too high for five of nine films with much La or Zr, and only 0.4 to 0.6 of the four highest measured constants, those of Nb₂O₅, SrTa₂O₆, LaLuO₃ and a bismuth borate.", "electronic_dielectric_constant": 4.24, "static_dielectric_constant": 27.1, "mean_born_charges_e": {"Hf": 4.92, "La": 4.32, "O": -2.47, "Si": 3.51}}, "run_times": ["r²SCAN+rVV10 relaxation, perturbation theory with a field and Allen–Feldman sums in our DFT code (99 atoms): 799 s on 16 vCPUs (AMD EPYC)."]}